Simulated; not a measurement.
{"formula": "Li3CuI4", "space_group": "I-42m", "property": "effective masses", "method": {"name": "r²SCAN+rVV10 without spin–orbit coupling or phonons, as the bare bands' conductivity masses, averaged over each edge's carriers at 300 K", "program": "The DFT code and BoltzTraP2 26.3.1", "known_error": "We have no test on bands as narrow as its holes', whose masses depend strongly on the functional, and whose real carriers often hop as small polarons, while in our tests the electrons' masses of 12 semiconductors were 8% off HSE06's."}, "notes": ["A carrier's mass is the harmonic mean over directions.", "The distance to the next band is the least at one k-point, among the states within 0.1 eV of the edge.", "Spin–orbit coupling on its heavy atoms can change the masses markedly.", "Spin–orbit coupling splits a degenerate valence top, and can make the holes' density-of-states mass lighter.", "The remaining notes are on the crystal's structure and ground state.", "r²SCAN binds monovalent Cu in halides too weakly against divalent Cu and the metal, by 0.3 to 0.5 eV for each Cu atom in our tests against measurement. So it makes the real CuCl, CuBr and CuI unstable, and halides with less Cu too stable.", "r²SCAN+rVV10 puts Cu's and Ag's filled d levels too high, so such a compound's gap is typically 1 to 2 eV too narrow, and can close.", "With spin–orbit coupling a gap in r²SCAN+rVV10 is usually too narrow, so it needn't be nearer the real one than the gap without."], "values": {"electron_mass_mₑ": 0.33, "electron_masses_by_direction_mₑ": {"in the ab plane": 0.33, "along c": 0.35}, "electron_density_of_states_mass_mₑ": 0.32, "effective_density_of_conduction_states_at_300_K_per_cm3": 4.6e+18, "conduction_bottom_at": "Γ", "distance_to_the_next_conduction_band_eV": 0.21, "hole_mass_mₑ": 3.7, "hole_masses_by_direction_mₑ": {"in the ab plane": 3.5, "along c": 4.0}, "hole_density_of_states_mass_mₑ": 8.5, "effective_density_of_valence_states_at_300_K_per_cm3": 6.2e+20, "valence_top_at": "Γ", "distance_to_the_next_valence_band_eV": 0.0}, "structure": {"cell": {"a": 6.257, "c": 12.467}, "sites": [["Li", "2a", 0, 0, 0], ["Li", "4d", 0, 0.5, 0.25], ["Cu", "2b", 0, 0, 0.5], ["I", "8i", 0.2411, 0.2411, 0.3786]], "relaxed_in": "r²SCAN+rVV10", "starting_structure": "a calculated one from the Alexandria database"}, "ground_state": {"method": "r²SCAN+rVV10", "program": "dft", "energy_above_hull_meV_per_atom": 20, "magnetic_order": "none"}, "notes_on_the_results": {"notes": ["Two bands meet at the valence top, to within 5 meV."]}, "run_times": {"this_property": ["r²SCAN+rVV10 single point with band energies, 2 runs (8 atoms, 36 k-points): 16 s (bands at 27 k-points) and 16 s (bands at 48 k-points) on 4 vCPUs (Intel Xeon).", "r²SCAN+rVV10 single point with band energies, 4 runs (8 atoms, 36 k-points): from 8 s to 26 s (both of those: bands at 320 k-points) on 16 vCPUs, summing to 56 s.", "BoltzTraP2, band interpolation and Boltzmann transport (8 atoms, 6 bands, 361 irreducible k-points): 10 s on 4 vCPUs (Intel Xeon).", "Together these used 18 vCPU-minutes."]}}